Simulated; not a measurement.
{"formula": "La11Co4In9", "space_group": "P2/m", "property": "orbital make-up of the electronic states", "method": {"name": "r²SCAN, with Löwdin's projections of the states", "program": "our DFT code", "known_error": "In our tests on 61 crystals, our DFT code and VASP agreed within 0.05 eV on a centre and 1 point on a share nine times in ten, but another choice of orbitals often changes a share by 10 to 60% of itself, and typically moves a centre by 0.1 eV, or by 0.3 for an early metal's d and 0.7 for a metal's p."}, "notes": ["Our DFT code projects the states on free atoms' orbitals, made orthogonal by Löwdin's method, and our own script averages over energy, so counts and shares are approximate.", "A shell's centre is the mean energy of the middle 80% of its filled states, over all its element's atoms, and its marks are the means around their 10% and 90% points. Its count includes its share of the bonds, so a formally empty shell has one too.", "Energies are from the Fermi level, and states are counted down to −12 eV, or −17 for La 5d, In 5s and In 5p. A shell may have gaps between its marks, so its centre is a mean and needn't be a level. Weight in a distant band can pull a mark far out, and the centre too.", "Densities of states are of both spins, and are converged to about 5%, except beside narrow peaks and in dips. Those at the Fermi level are averaged over about 0.1 eV, so beside a steep edge they take in its tail.", "The rest of the states lies in shells that aren't named, such as most elements' outer s, or in no orbital, as between the atoms. Most metals' empty p shells aren't projected on, so their neighbours' counts and shares take in part of that weight.", "The d shell of La is wide enough to take in part of the neighbours' states, so its weight in the filled states and at the Fermi level can be too high.", "The f shell of La is empty in the free atom, so its count is mixed in from other states, and its weight in the filled states and at the Fermi level depends much on the projection.", "These states are calculated without spin–orbit coupling, which would split In 5p.", "The remaining notes are on the crystal's structure and ground state.", "r²SCAN puts the magnetic metals Cr, Fe and Co too low in energy beside many of their compounds, so one that has been made can seem unstable, most of all where that element is among its competing phases.", "r²SCAN can give a metal moments that are too large, or that the real one lacks, and can choose the wrong order."], "values": {"filled_shells": {"La 5d": {"electrons_per_atom": 2.3, "centre_eV": -1.81, "lower_mark_eV": -4.9, "upper_mark_eV": -0.3}, "La 4f": {"electrons_per_atom": 0.2, "centre_eV": -1.11, "lower_mark_eV": -3.0, "upper_mark_eV": -0.2}, "Co 3d": {"electrons_per_atom": 7.8, "centre_eV": -2.01, "lower_mark_eV": -3.1, "upper_mark_eV": -0.9}, "In 5s": {"electrons_per_atom": 1.2, "centre_eV": -5.45, "lower_mark_eV": -6.6, "upper_mark_eV": -3.3}, "In 5p": {"electrons_per_atom": 2.1, "centre_eV": -1.61, "lower_mark_eV": -4.1, "upper_mark_eV": -0.4}}, "states_at_the_fermi_level_per_eV_per_atom": 0.58, "mean_states_per_eV_per_atom_in_ranges_from_the_fermi_level": {"−1.5 to 0 eV": 0.97, "−0.3 to 0 eV": 0.67, "0 to 0.3 eV": 0.61, "0 to 1.5 eV": 0.9}, "shares_at_the_fermi_level_percent": {"La 5d": 52, "In 5p": 21, "Co 3d": 13, "La 4f": 6, "In 5s": 1, "the rest": 6}, "states_at_the_fermi_level_per_eV_per_atom_of_its_element": {"La 5d": 0.66, "La 4f": 0.082, "Co 3d": 0.45, "In 5s": 0.023, "In 5p": 0.33}}, "structure": {"cell": {"a": 13.534, "b": 3.862, "c": 13.662, "beta": 112.36}, "sites": [["La", "1a", 0, 0, 0], ["La", "2m", 0.0781, 0, 0.4172], ["La", "2m", 0.16, 0, 0.8376], ["La", "2m", 0.3161, 0, 0.3092], ["La", "2m", 0.3787, 0, 0.6304], ["La", "2m", 0.4171, 0, 0.0722], ["Co", "2n", 0.2542, 0.5, 0.4505], ["Co", "2n", 0.4433, 0.5, 0.235], ["In", "1h", 0.5, 0.5, 0.5], ["In", "2n", 0.0836, 0.5, 0.2209], ["In", "2n", 0.1648, 0.5, 0.6327], ["In", "2n", 0.2214, 0.5, 0.0834], ["In", "2n", 0.3653, 0.5, 0.833]], "relaxed_in": "r²SCAN", "starting_structure": "a calculated one from the Alexandria database"}, "ground_state": {"method": "r²SCAN", "program": "our DFT code", "energy_above_hull_meV_per_atom": 55, "magnetic_order": "ferrimagnetic"}, "notes_on_the_results": {"notes": ["Within 1.5 eV of the Fermi level the density of states, per eV and atom and averaged over about 0.1 eV, is highest (1.60) at the upper end of that range. Within 1.5 eV of the Fermi level it is lowest (0.58) at the Fermi level.", "The remaining notes are on the crystal's structure and ground state.", "The crystal's relaxation began in space group Cmmm with 24 atoms in the primitive cell, and didn't keep that symmetry.", "Against the structure on which the magnetic orders were first compared, the lowest one's relaxation shifts atoms by up to 0.14 Å."]}, "run_times": {"this_property": ["Our DFT code, r²SCAN single point with density of states (24 atoms, 81 k-points, 612-point k-mesh for the density of states, spin-polarised): 7.5 min on 16 vCPUs (AMD EPYC)."]}}